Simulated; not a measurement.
{"formula": "SrCaO2", "space_group": "R-3m", "property": "lattice thermal conductivity", "of": {"temperature_K": 600}, "method": {"name": "the phonons' Boltzmann equation with three-phonon, four-phonon and isotope scattering, and wave-like tunnelling between branches, on forces from r²SCAN", "program": "The DFT code, phono3py 4.13 and FourPhonon 1.3, with our own scripts for the force constants", "known_error": "In our test of r²SCAN near 300 K on 7 crystals with such strongly damped phonons, it was typically a factor of 1.4 from the measured value, and mostly too low."}, "notes": ["Sr and Ca are ordered here on sites with like surroundings, over which a real sample may mix them at random. The conductivity is the ordered model's. Scattering by disorder is left out, so the disordered alloy's may be several times lower, above all where it mixes unlike masses.", "The conductivity is a mean over directions, for the perfect lattice as it is at 0 K, whether or not that survives to this temperature.", "The force constants were fitted to the forces in 108 randomly displaced supercells, with Born charges found by perturbation theory with r²SCAN.", "The strongest bonds set the cubic forces' share, which says little of a loosely held atom.", "The carriers' medians are weighted by the heat that each mode carries, and that of the free path needn't be the product of the other two. These medians follow whichever modes still carry the heat, so more scattering can raise them.", "Branches are counted from the lowest at each wavevector.", "The phonons' mesh has 3,249 wavevectors, and a listed mode's share of the heat is that of all its equivalent wavevectors together. The modes nearest Γ also stand for the longer waves that the mesh misses, so their shares, and those of the lowest frequencies, depend on the mesh.", "Tunnelling between branches is in the conductivity, and is left out of the shares of the heat and of the medians.", "The grains' walls are taken to scatter every phonon. The values by axis within one grain have the bulk crystal's tunnelling.", "Wavevectors q are in the reciprocal axes of the conventional cell.", "The remaining notes are on the crystal's structure and ground state.", "The gap in r²SCAN is typically 20 to 30% too narrow, by our tests."], "caution": "Some of these results are doubtful; see the notes after them.", "values": {"conductivity_W_per_m_K": 4.0, "conductivity_by_axis_W_per_m_K": {"a": 4.0, "b": 4.0, "c": 4.0}, "isotopically_pure_conductivity_W_per_m_K": 4.0, "conductivity_in_100_nm_grains_W_per_m_K": 3.2, "conductivity_by_axis_within_one_100_nm_grain_W_per_m_K": {"a": 3.4, "b": 3.4, "c": 2.8}, "frequency_below_which_heat_is_carried_in_100_nm_grains_cm-1": {"50%": 104, "90%": 287}, "percent_of_heat_by_the_lowest_three_branches_in_100_nm_grains": 71, "lattice_thermal_diffusivity_mm2_per_s": 1.6, "isochoric_heat_capacity_MJ_per_m3_K": 2.59, "heat_carriers": {"median_free_path_nm": 13, "median_speed_km_per_s": 3.4, "median_lifetime_ps": 3.6, "percent_of_heat_capacity_that_carries_half_the_heat": 1.4}, "frequency_below_which_heat_is_carried_cm-1": {"50%": 85, "90%": 255}, "percent_of_heat_by_frequency_cm-1": {"0 to 50": 25, "50 to 100": 33, "100 to 150": 17, "150 to 200": 10, "200 to 250": 5, "250 to 300": 3, "300 to 350": 2, "over 350": 5}, "percent_of_heat_by_branch": {"1": 23, "2": 30, "3": 25, "4": 5, "5": 6, "6": 2, "7 to 12": 9}, "modes_that_carry_the_most_heat": [{"branch": 1, "at": "q = (1/19, 0, 1/3)", "equivalent_wavevectors": 6, "frequency_cm-1": 33, "speed_km_per_s": 3.7, "lifetime_ps": 53, "percent_of_heat": 3.9}, {"branch": 3, "at": "q = (1/19, 0, 0)", "equivalent_wavevectors": 6, "frequency_cm-1": 38, "speed_km_per_s": 6.5, "lifetime_ps": 16, "percent_of_heat": 3.8}, {"branch": 3, "at": "q = (0, 0, 1/3)", "equivalent_wavevectors": 2, "frequency_cm-1": 43, "speed_km_per_s": 6.7, "lifetime_ps": 32, "percent_of_heat": 3.4}, {"branch": 1, "at": "q = (0, 1/19, 1/3)", "equivalent_wavevectors": 6, "frequency_cm-1": 34, "speed_km_per_s": 3.9, "lifetime_ps": 41, "percent_of_heat": 3.3}, {"branch": 3, "at": "q = (0, 1/19, 1/3)", "equivalent_wavevectors": 6, "frequency_cm-1": 57, "speed_km_per_s": 6.4, "lifetime_ps": 8.1, "percent_of_heat": 1.8}, {"branch": 1, "at": "q = (1/19, 0, 0)", "equivalent_wavevectors": 6, "frequency_cm-1": 22, "speed_km_per_s": 3.8, "lifetime_ps": 22, "percent_of_heat": 1.8}, {"branch": 2, "at": "q = (1/19, 0, 1/3)", "equivalent_wavevectors": 6, "frequency_cm-1": 34, "speed_km_per_s": 3.8, "lifetime_ps": 23, "percent_of_heat": 1.8}, {"branch": 2, "at": "q = (1/19, 1/19, 2/3)", "equivalent_wavevectors": 12, "frequency_cm-1": 62, "speed_km_per_s": 3.6, "lifetime_ps": 14, "percent_of_heat": 1.4}], "heat_capacity_weighted_anharmonic_linewidth_percent_of_frequency": 5.8, "cubic_forces_at_classical_thermal_displacements_percent_of_harmonic": 21, "four_phonon_percent_of_heat_carrying_phonons_scattering": 13, "tunnelling_percent_of_conductivity": 7}, "structure": {"cell": {"a": 3.517, "c": 17.289}, "sites": [["Sr", "3a", 0, 0, 0], ["Ca", "3b", 0, 0, 0.5], ["O", "6c", 0, 0, 0.2452]], "relaxed_in": "r²SCAN", "starting_structure": "a calculated one from the Alexandria database"}, "ground_state": {"method": "r²SCAN", "program": "dft", "energy_above_hull_meV_per_atom": 28, "magnetic_order": "none"}, "notes_on_the_results": {"notes": ["The conductivity would be 15% higher without four-phonon scattering, and unchanged in the relaxation-time approximation.", "Our own correction for the longest sound waves, which phono3py's mesh samples poorly, gives 9% of the conductivity.", "Tunnelling isn't calculated again for the mean values without four-phonon scattering, with one isotope of each element and in grains, but is held at 0.29 W/(m K).", "By the fitted force constants, the lowest optical mode at Γ is 140 cm⁻¹, moving the atoms mostly perpendicular to c, with 58% of its kinetic energy on Ca and 39% on Sr; and the lowest mode of the waves that double the cell, at q = (0, 0, 3/2), is 87 cm⁻¹, moving the atoms mostly perpendicular to c, with 94% of its kinetic energy on Sr.", "At 600 K its phonons are strongly damped. Heat then also shifts their frequencies, which is left out, and can change the value by a third or more.", "A separate calculation of its harmonic spectrum, by frozen waves, found no imaginary mode at its own wavevectors.", "The remaining notes are on the crystal's structure and ground state.", "Learned potentials relaxed some other structures of this formula and put them higher, and DFT didn't calculate them, so one may still be lower."]}, "run_times": {"this_property": ["Drawing of randomly displaced supercells: 1 s on 4 vCPUs (Intel Xeon).", "r²SCAN single point, 112 runs: from 6 s (16 atoms, 2×2×2 k-mesh) to 23 s (32 atoms, 18 k-points) on 4 vCPUs (AMD EPYC), summing to 19 min.", "r²SCAN DFPT permittivity and Born charges with their ground state (4 atoms, 196 k-points, further k-points of its own for the field's response): 8 s on 4 vCPUs (AMD EPYC).", "phono3py and FourPhonon, phonon Boltzmann transport with three-phonon scattering and randomly sampled four-phonon processes, after a fit of force constants to given forces (4 atoms, 3,249 three-phonon q-points): 2.0 min on 16 vCPUs (Intel Xeon).", "Together these used 1.8 vCPU-hours."]}}